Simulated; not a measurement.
{"material": "amorphous SiO₂/largely crystalline HfO₂ with an oxide layer of 75% Al and 25% V", "family": "dipole layers between amorphous silica and largely crystalline hafnia", "design": {"dopant": "V", "codopant": "Al", "share": 75}, "added_cations_1e14_per_cm2": {"Al": 5.44, "V": 1.81}, "method": "Learned potentials made this structure. NEP89 quenched the two films, and PET-MAD relaxed them, and then, with every mass set to 25 u, melted the middle of the stack at 5000 K, held it at 3200 K for 4.5 ps, cooled it to 1400 K in 9 ps and then to 100 K, and relaxed it. r²SCAN at 500 eV (PAW, Γ point, dipole correction) then relaxed it for up to 12 steps, towards 0.12 eV/Å. Atoms tagged 0 stayed where the potentials put them, and those tagged 2 moved as one body. The undoped stacks' and crystalline oxides' values were calculated beforehand in the DFT code, with the same PAW files. A threshold shift is the vacuum step of a blank, which is the same stack with a layer of HfO₂, less this stack's.", "check_against_measurements": "This method missed its check: for six elements, differences between mean shifts were 0.32 V off, where 0.25 was allowed and predicting no change gives 0.44. That supports a large change's direction, and not its size. The other quantities are unchecked. Measured with Al alone, in other stacks: +40 mV for each 10¹⁴/cm² (Suarez-Segovia et al., IEEE Electron Device Letters), and +0.12 V for 0.56 nm of its oxide (Zheng et al., IEEE Transactions on Electron Devices, 2022). No measured shift was compared for V.", "limits": "There is no silicon channel, gate metal or fixed charge, and the layer was put at the interface by hand. The potentials have no explicit long-range electrostatics. PET-MAD's energies favour large dipoles more than r²SCAN's do, so it probably exaggerates differences between layers. The slab's free faces can set its gap. The melt's height is fixed by an assumed volume for each oxide, which the added thickness mostly repeats.", "note": "This is one small glass. Its step scatters from glass to glass by 0.6 to 1.2 V, depending on the layer, so only the mean of many is a prediction. A state's shares are as the DFT code divides it among the atoms, and another division would give other shares.", "zero_of_the_shifts": "The blank only adds HfO₂ to HfO₂, which should shift nothing, yet its vacuum step lies 0.26 ± 0.05 V from that of the stack with no layer, for an unknown cause. So the zero of these shifts is unsure by about that much, and those from the blank were mostly more negative than the measured ones.", "threshold_shift_of_all_cells_V": {"mean": 0.284, "standard_error": 0.077, "cells": 127, "mean_from_the_stack_with_no_layer": 0.555}, "r2SCAN": {"vacuum_step_hafnia_less_silica_eV": -0.953, "slab_gap_eV": 1.94, "highest_filled_state_shares": {"O": 0.96, "Si": 0.0, "Hf": 0.04, "V": 0.0, "Al": 0.0}, "lowest_empty_state_shares": {"O": 0.26, "Si": 0.01, "Hf": 0.02, "V": 0.71, "Al": 0.0}, "threshold_shift_V": -0.43, "largest_force_left_eV_per_angstrom": 0.082, "dopants": {"Al": {"effective_coordination_number": 4.28, "oxygen_bond_angstrom": 1.794, "share_of_its_oxygens_on_Si": 0.22, "share_of_its_oxygens_on_Hf": 0.87}, "V": {"effective_coordination_number": 3.94, "oxygen_bond_angstrom": 1.72, "share_of_its_oxygens_on_Si": 0.12, "share_of_its_oxygens_on_Hf": 0.88}}, "Si_O_Si_bridges": 43, "oxygens_on_one_Si": 10, "O_O_bonds": 0}, "structure_from_the_learned_potentials": {"cell_angstrom": [10.5, 10.5, 29.0], "elements": "O O O O O O O O Si O Si O O O Si O Si O O Si O Si O O Si Si Si O O O Si O O O Si O Si O O O Si O O O O O O O O Si Si Si Si O Si O O O O Si O O Si O Si O Si O O O Si Si Hf O O Hf Hf O O O O Hf O O O O O Hf O Hf O O O O Hf O O Hf O Hf O Hf O O O O O O Hf O O O O Hf Hf Hf O Hf O O Hf O O O Hf O Hf O O O Hf Hf O O Hf O Hf O O O Hf O Hf O O O O O O V O Al Al O O Al O O Al O Al O O O V Al", "tags": "0010101011011011001010000001111001010101011010001010001011110011101010112121222212122121111211212112121222112222121121221121221221221121111212111111111111111111111111", "positions_angstrom": [[5.346, 7.885, 5.556], [6.791, 5.822, 5.957], [8.52, 9.857, 10.213], [0.037, 2.566, 6.772], [6.178, 6.183, 12.025], [3.437, 4.273, 8.191], [10.033, 7.824, 11.001], [1.665, 0.792, 5.804], [4.658, 1.068, 10.769], [7.267, 3.611, 12.062], [1.586, 2.216, 6.566], [7.534, 5.178, 10.148], [9.624, 9.668, 12.776], [2.336, 8.826, 7.302], [7.555, 0.537, 9.624], [3.451, 5.723, 13.872], [7.77, 0.373, 6.405], [4.191, 5.452, 5.933], [8.734, 5.622, 12.628], [1.474, 7.513, 7.779], [5.648, 4.205, 14.133], [8.383, 5.905, 6.226], [7.542, 0.557, 8.0], [5.347, 9.317, 7.753], [9.937, 8.491, 6.016], [5.214, 8.133, 8.867], [2.143, 9.734, 5.941], [1.023, 5.62, 11.421], [4.813, 8.41, 12.097], [3.839, 8.264, 9.68], [8.529, 2.487, 11.743], [5.153, 6.782, 7.952], [8.458, 3.424, 8.092], [3.503, 10.432, 11.041], [2.932, 2.97, 9.006], [5.852, 2.147, 18.384], [5.375, 6.476, 6.355], [7.599, 8.333, 12.161], [8.534, 5.994, 7.851], [6.013, 0.381, 10.147], [9.028, 3.075, 6.594], [4.998, 1.774, 12.151], [10.037, 4.771, 9.542], [8.937, 9.77, 6.106], [0.939, 7.992, 14.394], [9.098, 7.178, 5.48], [3.725, 9.862, 5.5], [1.899, 6.135, 6.999], [8.209, 1.885, 10.273], [8.52, 4.809, 8.962], [6.203, 7.753, 11.589], [2.922, 4.879, 6.76], [5.168, 9.394, 6.124], [10.449, 7.977, 7.471], [8.963, 8.962, 11.485], [0.84, 8.941, 5.237], [6.367, 7.959, 9.975], [1.758, 3.407, 10.097], [2.144, 8.088, 11.65], [0.486, 4.219, 10.713], [6.382, 10.398, 5.691], [2.355, 1.893, 7.953], [3.525, 8.814, 11.166], [4.134, 2.218, 9.758], [7.424, 5.204, 11.765], [8.192, 1.866, 5.897], [4.784, 5.426, 14.746], [2.261, 3.598, 5.968], [1.49, 7.156, 9.334], [8.988, 4.465, 5.742], [1.015, 7.167, 10.863], [9.365, 5.51, 14.14], [3.945, 2.42, 23.338], [7.055, 6.901, 17.588], [2.656, 4.173, 23.708], [6.162, 2.38, 13.571], [1.28, 4.172, 22.238], [0.158, 9.422, 21.941], [7.937, 5.915, 21.747], [7.932, 9.417, 21.747], [2.568, 6.926, 15.88], [3.942, 9.42, 23.338], [6.531, 7.734, 20.077], [5.411, 5.921, 21.94], [5.096, 7.67, 23.759], [1.165, 3.975, 20.159], [2.684, 9.42, 21.755], [1.754, 8.759, 16.286], [4.023, 2.1, 14.881], [6.979, 0.154, 16.225], [7.596, 3.8, 17.554], [7.902, 7.669, 23.699], [6.867, 0.625, 20.061], [1.878, 5.482, 18.023], [1.279, 7.673, 22.24], [7.142, 2.078, 15.409], [2.651, 0.67, 23.709], [2.393, 9.541, 19.538], [9.11, 7.562, 19.735], [3.948, 5.92, 23.336], [9.544, 2.045, 19.372], [6.531, 4.172, 22.233], [1.375, 0.684, 20.189], [10.342, 7.673, 23.763], [5.098, 4.171, 23.76], [2.654, 7.673, 23.711], [6.706, 4.268, 19.896], [9.7, 9.996, 18.794], [9.19, 9.42, 23.33], [2.688, 5.924, 21.754], [0.16, 2.422, 21.942], [5.406, 9.422, 21.943], [0.27, 7.711, 17.211], [9.192, 2.421, 23.331], [5.312, 7.988, 18.51], [9.674, 8.862, 14.556], [5.094, 0.671, 23.762], [10.429, 0.901, 17.56], [7.9, 0.673, 23.695], [10.341, 0.671, 23.759], [0.34, 6.671, 18.802], [5.802, 6.688, 15.065], [7.903, 4.174, 23.708], [7.746, 8.955, 15.554], [6.524, 0.672, 22.23], [7.934, 2.429, 21.747], [7.665, 2.449, 19.385], [0.163, 5.923, 21.947], [10.345, 4.17, 23.761], [8.236, 1.188, 17.409], [1.277, 0.672, 22.238], [9.192, 5.919, 23.333], [4.354, 4.954, 16.341], [1.443, 7.848, 20.038], [6.526, 7.672, 22.229], [4.414, 9.786, 19.398], [7.818, 6.026, 19.422], [6.697, 9.566, 18.086], [9.446, 5.222, 18.822], [2.686, 2.418, 21.756], [8.17, 9.332, 19.658], [5.408, 2.422, 21.942], [5.296, 4.124, 18.046], [3.323, 8.069, 17.874], [9.954, 2.553, 16.24], [1.711, 10.202, 17.758], [4.993, 0.287, 16.872], [10.455, 10.14, 15.832], [8.541, 4.345, 14.954], [8.392, 3.087, 16.167], [1.224, 2.376, 18.188], [1.879, 6.376, 14.359], [0.638, 2.307, 19.978], [2.943, 9.972, 15.063], [4.709, 6.067, 18.563], [2.035, 3.86, 18.637], [3.697, 3.499, 18.748], [9.995, 3.246, 11.653], [3.301, 6.244, 17.311], [8.818, 6.87, 14.909], [7.276, 7.206, 15.816], [0.442, 5.367, 14.207], [8.053, 1.575, 12.961], [5.769, 0.234, 14.422], [4.252, 0.534, 15.246], [5.526, 0.46, 18.731]]}, "structure_after_r2SCAN": {"cell_angstrom": [10.5, 10.5, 29.0], "elements": "O O O O O O O O Si O Si O O O Si O Si O O Si O Si O O Si Si Si O O O Si O O O Si O Si O O O Si O O O O O O O O Si Si Si Si O Si O O O O Si O O Si O Si O Si O O O Si Si Hf O O Hf Hf O O O O Hf O O O O O Hf O Hf O O O O Hf O O Hf O Hf O Hf O O O O O O Hf O O O O Hf Hf Hf O Hf O O Hf O O O Hf O Hf O O O Hf Hf O O Hf O Hf O O O Hf O Hf O O O O O O V O Al Al O O Al O O Al O Al O O O V Al", "tags": "0010101011011011001010000001111001010101011010001010001011110011101010112121222212122121111211212112121222112222121121221121221221221121111212111111111111111111111111", "positions_angstrom": [[5.346, 7.885, 5.556], [6.791, 5.822, 5.957], [8.588, 9.936, 10.24], [0.037, 2.566, 6.772], [6.302, 6.24, 12.076], [3.437, 4.273, 8.191], [10.091, 7.879, 11.012], [1.665, 0.792, 5.804], [4.714, 1.124, 10.817], [7.386, 3.674, 12.126], [1.586, 2.216, 6.566], [7.606, 5.2, 10.196], [9.743, 9.708, 12.797], [2.336, 8.826, 7.302], [7.584, 0.579, 9.631], [3.69, 5.857, 13.961], [7.77, 0.373, 6.405], [4.191, 5.452, 5.933], [8.872, 5.699, 12.661], [1.474, 7.513, 7.779], [5.868, 4.311, 14.202], [8.383, 5.905, 6.226], [7.542, 0.557, 8.0], [5.347, 9.317, 7.753], [9.937, 8.491, 6.016], [5.214, 8.133, 8.867], [2.143, 9.734, 5.941], [1.056, 5.644, 11.381], [4.877, 8.425, 12.107], [3.86, 8.326, 9.696], [8.588, 2.518, 11.733], [5.153, 6.782, 7.952], [8.458, 3.424, 8.092], [3.577, 10.476, 11.135], [2.932, 2.97, 9.006], [6.156, 2.336, 18.458], [5.375, 6.476, 6.355], [7.652, 8.424, 12.147], [8.534, 5.994, 7.851], [6.046, 0.419, 10.161], [9.028, 3.075, 6.594], [5.122, 1.859, 12.172], [10.054, 4.772, 9.509], [8.937, 9.77, 6.106], [1.193, 8.136, 14.477], [9.098, 7.178, 5.48], [3.725, 9.862, 5.5], [1.899, 6.135, 6.999], [8.211, 1.953, 10.26], [8.52, 4.809, 8.962], [6.275, 7.794, 11.59], [2.922, 4.879, 6.76], [5.168, 9.394, 6.124], [10.449, 7.977, 7.471], [9.036, 9.028, 11.509], [0.84, 8.941, 5.237], [6.383, 7.96, 9.966], [1.767, 3.412, 10.083], [2.202, 8.106, 11.664], [0.511, 4.248, 10.684], [6.382, 10.398, 5.691], [2.355, 1.893, 7.953], [3.582, 8.853, 11.198], [4.128, 2.23, 9.786], [7.55, 5.264, 11.819], [8.192, 1.866, 5.897], [5.034, 5.551, 14.817], [2.261, 3.598, 5.968], [1.524, 7.192, 9.335], [8.988, 4.465, 5.742], [1.063, 7.203, 10.868], [9.574, 5.639, 14.15], [4.283, 2.639, 23.407], [7.354, 7.1, 17.636], [2.994, 4.392, 23.777], [6.289, 2.456, 13.617], [1.617, 4.391, 22.307], [0.495, 9.642, 22.011], [8.275, 6.135, 21.816], [8.269, 9.636, 21.816], [2.802, 7.061, 15.963], [4.279, 9.639, 23.408], [6.84, 7.95, 20.139], [5.748, 6.14, 22.009], [5.434, 7.89, 23.828], [1.484, 4.184, 20.226], [3.021, 9.64, 21.824], [2.009, 8.905, 16.365], [4.307, 2.208, 14.913], [7.276, 0.325, 16.278], [7.876, 3.979, 17.585], [8.239, 7.888, 23.769], [7.193, 0.829, 20.13], [2.205, 5.68, 18.133], [1.616, 7.892, 22.309], [7.435, 2.207, 15.397], [2.988, 0.89, 23.779], [2.698, 9.761, 19.606], [9.426, 7.766, 19.812], [4.285, 6.139, 23.405], [9.855, 2.252, 19.424], [6.868, 4.391, 22.302], [1.69, 0.9, 20.251], [10.68, 7.892, 23.832], [5.435, 4.39, 23.83], [2.991, 7.892, 23.78], [7.026, 4.472, 19.963], [9.978, 10.227, 18.841], [9.528, 9.639, 23.4], [3.025, 6.143, 21.824], [0.497, 2.642, 22.011], [5.744, 9.642, 22.012], [0.552, 7.863, 17.332], [9.53, 2.641, 23.401], [5.624, 8.194, 18.569], [9.932, 9.009, 14.605], [5.431, 0.891, 23.832], [10.752, 1.095, 17.606], [8.238, 0.892, 23.765], [10.678, 0.891, 23.829], [0.651, 6.832, 18.924], [6.072, 6.807, 15.115], [8.241, 4.393, 23.778], [8.014, 9.111, 15.61], [6.861, 0.892, 22.3], [8.272, 2.649, 21.817], [7.979, 2.656, 19.448], [0.5, 6.143, 22.016], [10.682, 4.389, 23.831], [8.519, 1.416, 17.429], [1.614, 0.891, 22.307], [9.529, 6.139, 23.403], [4.626, 5.113, 16.424], [1.76, 8.065, 20.105], [6.864, 7.891, 22.299], [4.72, 9.99, 19.452], [8.127, 6.237, 19.511], [7.026, 9.776, 18.155], [9.734, 5.4, 18.926], [3.023, 2.638, 21.825], [8.485, 9.533, 19.733], [5.745, 2.642, 22.011], [5.604, 4.321, 18.128], [3.643, 8.26, 17.894], [10.25, 2.742, 16.299], [2.007, 10.383, 17.812], [5.297, 0.454, 16.942], [10.719, 10.293, 15.889], [8.793, 4.478, 14.999], [8.66, 3.211, 16.22], [1.548, 2.578, 18.254], [2.115, 6.514, 14.44], [0.939, 2.52, 20.043], [3.228, 10.08, 15.126], [5.033, 6.275, 18.62], [2.37, 4.052, 18.717], [4.027, 3.694, 18.865], [10.049, 3.274, 11.638], [3.611, 6.438, 17.384], [9.061, 7.019, 14.915], [7.54, 7.362, 15.853], [0.66, 5.539, 14.188], [8.132, 1.579, 12.931], [6.014, 0.329, 14.483], [4.523, 0.642, 15.327], [5.858, 0.652, 18.808]]}, "run_times": ["melt and quench of 2 cells with the learned potential PET-MAD, 64 runs (166 atoms): 2,394 to 5,449 s each on 4 vCPUs (AMD EPYC, Intel Xeon).", "r²SCAN relaxation, 128 runs (166 atoms): 111 to 646 s each on 16 vCPUs (AMD EPYC, Intel Xeon).", "HSE06 single point, 4 runs (166 atoms): 408 to 1,117 s each on 16 vCPUs (AMD EPYC, Intel Xeon)."]}